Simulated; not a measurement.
{"formula": "MgHf", "space_group": "P4/nmm", "property": "optical response and colour of a metal", "method": {"name": "r²SCAN", "program": "dft", "known_error": "In our tests on 21 metals, its reflectance near 633 nm missed the measured one by 4 percentage points in the median, but by 19 to 28 in copper, TiN and AuAl₂, and in an earlier test by 38 in VN."}, "notes": ["The spectrum is that of independent particles, without local fields or spin–orbit coupling. The free electrons' damping isn't calculated, but taken as 0.1 eV. The transitions between bands are smeared by 0.1 eV, and their lifetimes, which would smooth peaks and dips, are left out.", "A reflectance is a flat surface's at normal incidence, and the colour is that of its mirror reflection in daylight. They and ε are means over polarisations. The film is free-standing and has that mean ε, and the sunlight is AM1.5G. The sphere is far smaller than the wavelength, and a value for a range is a mean over photon energy.", "The lowest plasmon is taken as the first energy at which ε₁ rises through zero with an ε₂ under 2, or under 5 if that zero is sharp. The strongest peak of energy loss can lie far higher. Over 8 eV ε₁ often grazes zero, so the plasmon can be many eV wide, and another zero could have counted. Its energy hasn't been tested against measurement."], "structure": {"origin_choice": 2, "cell": {"a": 3.056, "c": 9.624}, "sites": [["Mg", "2c", 0.25, 0.25, 0.1263], ["Hf", "2c", 0.25, 0.25, 0.6114]], "relaxed_in": "r²SCAN", "starting_structure": "a calculated one from the Alexandria database"}, "values": {"unscreened_plasma_energy_of_free_electrons_eV": 3.91, "least_unscreened_plasma_energy_over_polarisations_eV": 2.87, "polarisation_of_plasmon_and_onset": "across c", "lowest_plasmon_eV": 13.8, "interband_onset_eV": null, "reflectance_percent": {"450 nm": 62, "550 nm": 62, "633 nm": 61, "650 nm": 61}, "permittivity_at_633_nm": {"ε1": -0.88, "ε2": 30}, "interband_ε2": {"0.5 eV": 22, "0.75 eV": 35, "1 eV": 41, "1.25 eV": 36, "1.5 eV": 36, "2 eV": 31, "3 eV": 15, "5 eV": 4.9}, "plasmonic_quality_−ε1/ε2_at_633_nm": 0.03, "colour_CIELAB": {"L*": 83, "a*": 0, "b*": 0, "C*": 0}, "sunlight_absorbed_by_an_opaque_piece_percent": 38, "daylight_through_a_10_nm_film_percent": 16, "width_of_hyperbolic_range_eV": 0.0, "absorption_of_a_small_sphere_in_water_um2_per_um3": {"400 to 700 nm": 12, "700 to 1350 nm": 3.7}, "mean_interband_ε2_from_800_to_2500_nm": 35}, "ground_state": {"method": "r²SCAN", "program": "dft", "energy_above_hull_meV_per_atom": 0, "magnetic_order": "none"}, "notes_on_the_results": {"notes": ["The free electrons' plasma energy is 3.91 eV (4.3 across c and 2.9 along c). The plasmon is given for light polarised across c, where the crystal conducts best. That polarisation's ε₁ first rises through zero at 0.63 eV, but with an ε₂ of 32 that is too damped to count as a plasmon. The lowest zero that is sharp, or has little loss, is the plasmon at 13.80 eV.", "Up to 8 eV, the mean ε₂ of the transitions between bands has local peaks of 42 at 1.0 eV and 5.4 at 5.5 eV. For light polarised across c, the ε₂ of the transitions between bands is already over 1 at 0.3 eV, the lowest energy that is looked at, so no onset is given. A clear window, in which it stays under 1 just above the plasmon, is looked for only where the plasmon lies under 5 eV.", "At 633 nm, by axis, ε is −3.6 + 25i across c and 4.6 + 41i along c. Depending on the polarisation, it reflects 60% across c and 63% along c, a contrast of 3 points.", "The absorption of a small sphere of it in water has no strong, clear peak between 0.5 and 5 eV, but rises to 107 μm² per μm³ by 5 eV. The sphere's plasmon needs ε₁ near −3.5 and a small ε₂.", "From 1.56 eV to 2.00 eV, ε₁ is negative for one polarisation and positive for another, and that is the widest of several such stretches. But to count as hyperbolic it has to be larger in size than ε₂ in both, and no such range is 0.05 eV wide. Within that stretch it comes nearest at 1.76 eV, where ε is −6.0 + 28i across c and 7.7 + 33i along c."]}, "run_times": {"this_property": ["r²SCAN single point with independent-particle optics (4 atoms, 600 k-points, 36 empty bands): 8.2 min on 4 vCPUs (AMD EPYC)."]}}